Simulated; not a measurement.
{"formula": "La2ScRh3Ge4", "space_group": "P-4m2", "property": "relaxed structure and formation energy", "method": {"name": "r²SCAN", "program": "dft", "known_error": "On alloys and other crystals with few anions or none in our tests, it missed measured formation enthalpies by 0.05 eV per atom and volumes by 1.5% on average. Its competing phases and elements may have used any of our builds. Put on one zero, their energies agreed within 0.13 meV per atom in nine of ten, but about one magnetic run in fifty ended in another state."}, "notes": ["A learned potential took the relaxation's first steps, and DFT finished it. No distortion of lower symmetry was looked for, except any that an order of spins or orbitals brings, so the crystal may be unstable against one.", "The hull is built from a list of measured and predicted phases of these elements, in the same method. Most of those were relaxed by a learned potential and then loosely by DFT, which in a few left the potential's cell as it was.", "In our tests the cohesive energies of 22 transition metals missed by 0.4 eV per atom on average, and a compound carries its elements' errors in proportion.", "The states at the Fermi level are averaged over about 0.1 eV.", "A label such as Rh1 counts that element's sites, in the structure's order.", "The formation energy is relative to double hcp La, hcp Sc (ferromagnetic in r²SCAN, unlike the real metal; the moments lower that metal by about 40 meV per Sc atom), fcc Rh and diamond Ge.", "Our list of phases has no other structure of this formula, so none was compared."], "structure": {"cell": {"a": 4.283, "c": 10.77}, "sites": [["La", "2g", 0, 0.5, 0.2651], ["Sc", "1a", 0, 0, 0], ["Rh", "1b", 0.5, 0.5, 0], ["Rh", "2g", 0, 0.5, 0.6155], ["Ge", "1c", 0.5, 0.5, 0.5], ["Ge", "1d", 0, 0, 0.5], ["Ge", "2g", 0, 0.5, 0.8472]], "relaxed_in": "r²SCAN", "before_relaxation": {"source": "a calculated one from the Alexandria database", "space_group": "P-4m2", "cell": {"a": 4.297, "c": 10.839}, "sites": [["La", "2g", 0, 0.5, 0.2657], ["Sc", "1a", 0, 0, 0], ["Rh", "1b", 0.5, 0.5, 0], ["Rh", "2g", 0, 0.5, 0.6174], ["Ge", "1c", 0.5, 0.5, 0.5], ["Ge", "1d", 0, 0, 0.5], ["Ge", "2g", 0, 0.5, 0.8477]]}}, "values": {"formation_energy_eV_per_atom": -0.912, "energy_above_hull_meV_per_atom": 90, "cohesive_energy_eV_per_atom": 5.28, "band_gap_eV": 0.0, "states_at_fermi_level_per_eV_per_atom": 0.55, "unenhanced_sommerfeld_coefficient_mJ_per_K2_per_mol_of_atoms": 1.3, "density_g_per_cm3": 7.75, "volume_Å3_per_atom": 19.76, "magnetic_order": "none", "dimensions_of_bonding": 3, "is_polar": false, "nearest_neighbours_Å": {"Rh–Ge": 2.48, "Sc–Ge": 2.7, "La–Ge": 3.26}, "neighbours": {"La": "8 Ge (4 at 3.26 and 4 at 3.32 Å), 6 Rh (4 at 3.29 and 2 at 3.57 Å) and 2 Sc at 3.57 Å", "Sc": "4 Ge at 2.70 Å, 4 Rh at 3.03 Å and 4 La at 3.57 Å", "Rh1": "4 Ge at 2.70 Å, 4 Sc at 3.03 Å and 4 La at 3.57 Å", "Rh2": "5 Ge (4 at 2.48 and 1 at 2.50 Å) and 4 La at 3.29 Å", "Ge1 and Ge2": "4 Rh at 2.48 Å, 4 Ge at 3.03 Å and 4 La at 3.32 Å", "Ge3": "3 Rh (1 at 2.50 and 2 at 2.70 Å), 2 Sc at 2.70 Å and 4 La at 3.26 Å"}, "shortest_distances_of_other_pairs_Å": {"Rh–Rh": 3.92}, "lowest_mixture_of_other_formulas": [{"formula": "La2RhGe3", "space_group": "P6/mmm", "share_of_atoms": 0.3, "formation_energy_eV_per_atom": -0.969, "structure_is_by_analogy": true}, {"formula": "ScRhGe", "space_group": "P-62m", "share_of_atoms": 0.3, "formation_energy_eV_per_atom": -1.055, "structure_is_from": "the Materials Project"}, {"formula": "La3Rh4Ge4", "space_group": "Immm", "share_of_atoms": 0.275, "formation_energy_eV_per_atom": -0.993, "structure_is_from": "the Materials Project"}, {"formula": "LaRh2Ge2", "space_group": "I4/mmm", "share_of_atoms": 0.125, "formation_energy_eV_per_atom": -0.967, "structure_is_from": "the Materials Project"}], "energy_above_that_mixture_meV_per_atom": 90}, "notes_on_the_results": {"notes": ["No lower state came from starting with parallel or opposed spins."]}, "run_times": {"relaxation_and_ground_state": ["The learned potential PET-MAD, first guess at the structure, which DFT may not use (10 atoms): 18 s on 4 vCPUs (AMD EPYC).", "r²SCAN single point, 9 runs (10 atoms): from 15 s (196 k-points, light settings) to 34 s (192 k-points, spin-polarised, light settings) on 4 vCPUs (Intel Xeon), summing to 3.6 min.", "r²SCAN single point, 3 runs (20 atoms, spin-polarised, light settings): from 12 s (100 k-points) to 21 s (128 k-points) on 16 vCPUs (AMD EPYC), summing to 50 s.", "r²SCAN relaxation (10 atoms, 196 k-points, 5 steps): 11 s on 16 vCPUs (AMD EPYC).", "r²SCAN single point with band energies (10 atoms, 256 k-points, bands at 130 k-points): 10 s on 16 vCPUs (AMD EPYC).", "Together these used 35 vCPU-minutes."]}}